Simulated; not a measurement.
{"formula": "MgZn7O8", "space_group": "P3m1", "property": "pair of antisites", "of": {"defect": "Mg and Zn on each other's sites", "charge": 0}, "method": {"name": "r²SCAN supercell, relaxed in a fixed cell", "program": "dft", "known_error": "It wasn't checked against measurement; in seven tests a larger cell changed it by up to 0.34 eV, and may change it by more where the two atoms aren't neighbours or leave their sites."}, "notes": ["Two nearby atoms of unlike elements, from among Mg and Zn, were exchanged in a supercell of 96 atoms that repeats every 10.4 Å, and all atoms were relaxed in the fixed cell.", "Only the neutral defect was calculated, though in a crystal with a gap a charged one may cost less.", "An element's sites are numbered in the order in which the structure lists them.", "The remaining notes are on the crystal's structure and ground state.", "The gap of an oxide of Zn, Cd, In or tetravalent Sn in r²SCAN is often half the real one."], "structure": {"cell": {"a": 6.478, "c": 5.199}, "sites": [["Mg", "1a", 0, 0, 0], ["Zn", "1b", "1/3", "2/3", 0.4987], ["Zn", "3d", 0.5007, 0.4993, 0.998], ["Zn", "3d", 0.8332, 0.1668, 0.5005], ["O", "1a", 0, 0, 0.3792], ["O", "1b", "1/3", "2/3", 0.8799], ["O", "3d", 0.5001, 0.4999, 0.3796], ["O", "3d", 0.8342, 0.1658, 0.8809]], "relaxed_in": "r²SCAN", "starting_structure": "a calculated one from the Materials Project"}, "values": {"energy_to_exchange_two_nearby_atoms_eV": 0.01}, "ground_state": {"method": "r²SCAN", "program": "dft", "energy_above_hull_meV_per_atom": 12, "magnetic_order": "none"}, "notes_on_the_results": {"notes": ["The cheapest pair is Mg–Zn1 (4.55 Å), whose exchange takes 0.01 eV.", "The mean distance to the atoms that were nearest to each site goes from 1.96 to 1.97 Å with Zn on Mg's site (4 O) and from 1.97 to 1.97 Å with Mg on Zn1's site (4 O).", "The crystal's gap in r²SCAN is 1.54 eV, and the swap leaves no level deep in it, and no free electrons or holes.", "A learned potential (PET-OMat) gave DFT its first guesses, and found no other low minimum by pushing the atoms around this pair, leaving aside any in which it goes back. Also relaxed: Mg–Zn3 (3.20 Å), at the same energy; Mg–Zn2 (3.24 Å), at the same energy."]}, "run_times": {"this_property": ["The learned potential PET-OMat, relaxations of a supercell with an antisite pair (96 atoms, 3 defect positions): 28 s on 16 vCPUs (Intel Xeon).", "r²SCAN relaxation in a fixed cell, 4 runs (96 atoms, 2×2×2 k-mesh, 4 steps): 35 to 51 s each on 16 vCPUs (AMD EPYC), summing to 3.0 min.", "r²SCAN single point, 9 runs (96 atoms): from 57 s (2×2×2 k-mesh, spin-polarised) to 2.1 min (3×3×3 k-mesh) on 16 vCPUs (AMD EPYC), summing to 12 min.", "r²SCAN single point, 2 runs (16 atoms): 8 s (48 k-points) and 14 s (162 k-points) on 4 vCPUs (AMD EPYC).", "Together these used 4.1 vCPU-hours.", "Its runs, timed or not, include those on the perfect crystal."]}}